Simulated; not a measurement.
{"material": "amorphous La₀.₆Ga₀.₄O₁.₅ on monolayer WS₂", "family": "amorphous insulators on monolayer channels", "design": {"channel": "WS2", "host": "La", "guest": "Ga", "share": 0.4, "nitrogen": 0}, "what": "band alignment of amorphous La₀.₆Ga₀.₄O₁.₅ and monolayer WS₂, as the mean of 16 stacks", "method": "A stack is periodic, with one perfect trigonal prismatic sheet of 12 formula units between the two faces of a film of the insulator. The film was melted and quenched alone by the learned potential PET-MAD, with every mass set to 25 u, and four hydrogens on each face, which extra anions balance (two H₂O in an oxide). Restraints kept it within 21 Å, the anions apart, and each hydrogen on an anion near its face. That potential, with D3's dispersion, laid the sheet on the film and set the stack's height. Then r²SCAN+rVV10 relaxed its atoms for up to about eight steps at Γ, and r²SCAN at one other k-point lined up the sheet and the film's middle by the potentials at their atoms. The insulator's edges are medians over 6 cells of the glass alone, which PET-MAD quenched and r²SCAN relaxed. They are from PBE0 with 1/ε∞ of exact exchange, in one snapshot of PET-MAD's zero-point and 300 K vibrations. The sheet is cut from the 2H crystal, as r²SCAN+rVV10 relaxes that. Its edges are the free sheet's in HSE06, each moved as spin–orbit coupling moves r²SCAN's. The code is our DFT code, but for the crystal, the spin–orbit shifts and the glass's ε∞, which are VASP's. The optical permittivity is from r²SCAN in VASP.", "check_against_measurements": {"summary": "This method failed its check, against 20 barriers for holes by photoemission on MoS₂ and WS₂ of one or more layers. A change of insulator was 1.31 eV off (root mean square), where 0.5 was allowed and predicting no change gives 1.28. The values were 1.0 eV off, and the worst, one each of TiO₂ and ZnO, 2.5 eV. Three changes of channel on silica were 0.95 eV off, against 0.57. Six conduction edges by internal photoemission were from 0.4 eV too low to 1.4 eV too high. These figures are from before hydrogen was tethered to the anions in the melt. The channel's gap, which the barrier for electrons subtracts, is unchecked, as are the density, the permittivity and the bonds.", "properties": {}}, "caveats": ["The barriers rest on the dipoles of the film's faces, which the potential and the assumed amount of hydrogen set, and the standard errors leave that out. The potential feels no long-range field, and nothing keeps a film unpolarised. So a stack's barriers are for the film's middle, between faces whose own can differ by 2 eV. An insulator that is grown on a sheet may meet it quite differently, and its screening of the sheet's gap isn't included.", "A stack has a gap if r²SCAN gives it over 0.3 eV at its one k-point. The others are averaged in, and the mean is unsound if they are the majority.", "By our own rule, a cell is partly crystallised if its cations' strongest Bragg peak is over half a perfect crystal's. Glassy ones have 0.15 to 0.4 of it, and some lie between.", "The hybrid's gaps of these glasses can miss those of real films by about 2 eV either way. Silica's is 9.9 eV against a measured 8.9 (Afanas'ev and Stesmans, 2000).", "The quick quench leaves defects in some films, such as molecules of water, or silicon with under four anions."], "percent_of_stacks_with_a_gap": 100.0, "channel_gap_ev": 2.09, "values": {"electron_barrier_ev": 2.59, "hole_barrier_ev": 0.679, "insulator_gap_ev": 5.36, "density_g_cm3": 5.566, "optical_permittivity": 3.756}, "standard_errors_of_sampling": {"electron_barrier_ev": 0.084, "hole_barrier_ev": 0.094, "insulator_gap_ev": 0.086, "density_g_cm3": 0.041, "optical_permittivity": 0.03}, "standard_deviation_between_stacks_ev": 0.282, "with_the_glass_edges_from": {"r2scan": {"electron_barrier_ev": 1.932, "hole_barrier_ev": -0.384}, "hse06": {"electron_barrier_ev": 2.247, "hole_barrier_ev": 0.304}, "dielectric_dependent_pbe0_at_rest": {"electron_barrier_ev": 2.631, "hole_barrier_ev": 0.786}}, "partly_crystallised_but_counted_with_the_rest": {"stacks": "0 of 16", "cells_of_the_glass": "0 of 6"}, "estimate_for_four_sheets": {"how": "No such stack was calculated. Four free sheets' edges are placed by the potentials at their outermost sheet's atoms, in the monolayer's line-up. They are from a 6×6 k-mesh, which can widen the gap by about 0.1 eV.", "electron_barrier_ev": 2.625, "hole_barrier_ev": 1.06, "channel_gap_ev": 1.674}, "definitions": "The barrier for holes is the channel's valence edge less the insulator's, and that for electrons is the insulator's conduction edge less the channel's. By our own rule, the glass's valence edge passes over one filled level for every 20 anions, which in oxides usually puts it 0.2 to 0.7 eV under the highest, and with nitrogen can put it further. Its conduction edge passes over up to as many empty levels that are spread over fewer than ten atoms.", "run_times": ["r²SCAN and HSE06 on the channel in our DFT code, 2 runs (3 to 12 atoms): 22 to 28 s each on 16 vCPUs (AMD EPYC, Intel Xeon).", "melt, quench and vibrations of the glass with PET-MAD, 6 runs (100 atoms): 925 to 2,149 s each on 4 vCPUs (AMD EPYC, Intel Xeon).", "r²SCAN relaxation of the glass in our DFT code, 6 runs (100 atoms): 144 to 600 s each on 16 vCPUs (AMD EPYC).", "levels of the glass in our DFT code, once with HSE06 and twice with dielectric-dependent PBE0, 6 runs (100 atoms): 343 to 1,923 s each on 16 vCPUs (AMD EPYC, Intel Xeon).", "melt and quench of the film with PET-MAD, 16 runs (122 atoms): 1,922 to 2,741 s each on 4 vCPUs (AMD EPYC).", "relaxation of the sheet on the film with PET-MAD and D3, 16 runs (158 atoms): 393 to 560 s each on 4 vCPUs (AMD EPYC).", "r²SCAN+rVV10 relaxation of the stack in our DFT code, 16 runs (158 atoms): 78 to 249 s each on 16 vCPUs (AMD EPYC, Intel Xeon)."]}